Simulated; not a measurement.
{"formula": "Ag5Au12Al2", "space_group": "Immm", "property": "Bader charges", "method": {"name": "r²SCAN, with Bader's analysis of the density", "program": "our DFT code", "known_error": "In our tests on over 100 crystals, our DFT code's and VASP's mean charges of an element differed by 0.01 e in the median, and by about 0.3 e at most, in perchlorates, where our DFT code's match a calculation with all the electrons."}, "notes": ["Sites are numbered by element in the order of the structure's list, and are given only where an element's atoms differ by 0.05 e or more.", "A Bader charge is not an oxidation state: in a salt it's usually smaller, and in an alloy it also counts how the atoms share the space.", "Our own script averages the atoms' charges, and gives any maximum of the density on a bond between two like atoms of a non-metal or metalloid to those atoms.", "Electrons between the atoms, as in an electride, count as an atom's unless the density has a maximum there.", "The values leave out spin–orbit coupling."], "values": {"mean_charges_e": {"Ag": 0.23, "Au": -0.42, "Al": 1.97}, "charges_of_unlike_sites_e": {"Ag1": 0.13, "Ag2": 0.25, "Ag3": 0.25, "Au1": -0.55, "Au2": -0.55, "Au3": -0.18, "Au4": -0.54}, "mean_basin_volumes_Å3": {"Ag": 15.6, "Au": 20.1, "Al": 6.3}}, "structure": {"cell": {"a": 4.218, "b": 8.388, "c": 18.737}, "sites": [["Ag", "2a", 0, 0, 0], ["Ag", "4i", 0, 0, 0.1953], ["Ag", "4j", 0.5, 0, 0.2998], ["Au", "4i", 0, 0, 0.4171], ["Au", "4j", 0.5, 0, 0.095], ["Au", "8l", 0, 0.2444, 0.303], ["Au", "8l", 0, 0.2696, 0.0875], ["Al", "4h", 0, 0.253, 0.5]], "relaxed_in": "r²SCAN", "starting_structure": "a calculated one from the Alexandria database"}, "ground_state": {"method": "r²SCAN", "program": "our DFT code", "energy_above_hull_meV_per_atom": 16, "magnetic_order": "none"}, "run_times": {"this_property": ["Our DFT code, r²SCAN single point with Bader charges (19 atoms, 288 k-points): 15 s on 16 vCPUs (AMD EPYC)."]}}